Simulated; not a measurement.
{"material": "amorphous Ta₅₅Ba₁₉Ge₁₅Si₁₁ oxide", "nominal_atomic_percent": {"Ba": 6.16, "Ge": 4.86, "O": 67.59, "Si": 3.57, "Ta": 17.83}, "how_its_cells_were_made": "The learned potential PET-MAD-S 1.6 cooled 6 melts of about 101 atoms (starting temperature 4000 to 4400 K) at 88 to 97 K/ps, with its pressure corrected to DFT's, to 45% of their starting temperature, and then to 300 K in a few ps. VASP, in r²SCAN+rVV10 without spin, then relaxed each glass's atoms and volume at 0 K. Springs kept the hot anions from pairing. So fast a quench leaves more disorder than a real glass has, and the composition may really crystallise or unmix.", "cell": "Number 2 of 6. One cell's values scatter about the glass's.", "atoms_in_the_cell": {"Ba": 6, "Ge": 5, "O": 67, "Si": 3, "Ta": 18}, "structure": {"method": "A learned potential's quench, last relaxed in r²SCAN+rVV10 by our DFT code.", "cubic_cell_side_angstrom": 11.427, "positions_angstrom": {"Ba": [[9.22, 2.23, 8.58], [0.5, 7.38, 6.35], [1.44, 6.15, 9.79], [6.67, 5.82, 0.44], [8.76, 1.46, 1.96], [1.09, 9.3, 2.35]], "Ge": [[11.09, 3.22, 11.4], [2.68, 2.81, 0.22], [3.9, 10.02, 6.03], [0.41, 0.58, 0.48], [2.05, 10.03, 8.47]], "O": [[10.18, 3.71, 1.4], [3.25, 10.21, 9.74], [2.15, 2.29, 6.05], [0.34, 2.6, 7.76], [5.59, 8.19, 2.64], [4.6, 1.61, 3.51], [11.14, 4.28, 10.12], [5.69, 1.48, 5.99], [7.73, 1.8, 10.98], [5.76, 11.43, 0.64], [5.53, 3.68, 10.37], [3.0, 3.75, 8.13], [8.81, 8.17, 3.3], [5.25, 4.8, 6.83], [3.94, 3.61, 4.83], [3.23, 6.17, 5.02], [8.95, 0.33, 4.38], [6.49, 2.52, 8.26], [7.67, 5.06, 7.24], [4.02, 8.87, 4.73], [7.5, 0.07, 7.88], [0.08, 3.7, 3.87], [4.73, 5.5, 2.69], [5.86, 6.18, 9.29], [1.4, 0.15, 8.07], [10.43, 6.26, 8.2], [6.14, 2.93, 1.56], [8.48, 7.27, 10.24], [8.07, 7.75, 7.46], [1.15, 4.71, 6.11], [3.99, 1.68, 0.5], [2.11, 11.36, 0.71], [11.0, 11.37, 1.84], [2.6, 4.47, 11.23], [1.05, 5.53, 1.66], [2.67, 6.38, 7.54], [7.29, 9.5, 9.27], [6.53, 3.98, 4.17], [2.82, 7.25, 2.59], [3.26, 11.33, 5.06], [3.34, 3.63, 1.95], [2.58, 9.31, 6.95], [9.74, 11.02, 6.83], [9.22, 9.62, 11.17], [6.84, 8.61, 0.27], [7.26, 10.47, 2.71], [0.23, 8.13, 0.07], [4.02, 6.51, 0.23], [1.07, 2.38, 0.91], [9.12, 5.68, 2.42], [10.86, 6.54, 3.91], [5.87, 6.74, 4.94], [8.45, 6.07, 4.97], [11.36, 1.11, 5.24], [0.93, 8.76, 8.9], [10.47, 9.9, 4.59], [0.27, 10.9, 10.48], [4.07, 9.69, 0.98], [7.99, 4.67, 9.53], [3.79, 1.21, 7.48], [9.84, 9.23, 8.61], [10.52, 1.6, 11.07], [9.82, 3.31, 6.14], [5.22, 10.39, 7.07], [2.27, 1.93, 10.07], [7.69, 9.55, 5.67], [5.12, 0.77, 9.8]], "Si": [[7.98, 8.8, 10.53], [9.22, 6.67, 3.7], [10.26, 11.39, 5.35]], "Ta": [[2.09, 1.99, 8.16], [8.32, 9.73, 7.62], [3.02, 4.91, 6.56], [3.12, 5.62, 1.47], [5.97, 2.03, 11.19], [8.46, 9.88, 4.08], [5.75, 0.83, 7.83], [3.81, 11.21, 11.25], [0.1, 3.01, 5.8], [4.94, 3.38, 3.08], [3.9, 1.68, 5.4], [10.93, 9.27, 10.26], [11.03, 4.96, 2.63], [5.92, 9.63, 1.54], [4.27, 7.21, 3.89], [6.18, 4.54, 8.66], [8.67, 6.3, 8.53], [6.76, 5.26, 5.52]]}}, "density": {"method": "The volume that VASP's r²SCAN+rVV10 gave after the learned potential's quench.", "known_error": "It was 4% from the measured density (root mean square) in 45 oxide glasses and dense films.", "g_per_cm3": 6.23}, "thermal_conductivity": {"method": "Calculated by the harmonic theory of Allen and Feldman, in r²SCAN+rVV10 without spin, by our plane-wave PAW DFT code. That relaxed the cell's atoms again at its volume, to 0.003 eV/Å, and found its force constants by perturbation theory, at 500 eV and Γ. They were interpolated to 4×4×4 wavevectors, with the long-ranged forces of the Born charges. A mode's diffusivity sums its couplings to the others by the heat flux, and we gave that sum's delta function a Gaussian's standard deviation of 1.1 meV, which is four spacings of the lower half of the modes. The modes have Bose–Einstein statistics, and the structure is frozen at every temperature. Anharmonicity, the long free paths of sound waves, any electrons' heat and a film's interfaces are left out.", "known_error": "It usually reads low, and it failed its check on films. For about 55 bulk oxide glasses at room temperature, it gave a median 0.8 of the measured value, and 0.65 to 1.1 for eight in ten. About a quarter of those were measured as diffusivities, which we multiplied by our own heat capacities. For 19 oxide and nitride films the median was 0.8 too, but that range was 0.5 to 1.6, and it predicted the changes between one laboratory's films no better than assuming none. In–Zn and In–Ga–Zn oxides read 0.45 to 0.75, and no oxide of Hf or Zr could be checked. Other temperatures are nearly unchecked, and the cold values can be much lower still, as Si₃N₄'s was at 100 K.", "cautions": ["Some of these results are doubtful; see the notes after them."], "at_300_k_w_per_m_k": 0.514, "along_x_y_and_z_at_300_k_w_per_m_k": [0.452, 0.512, 0.579], "by_temperature_w_per_m_k": {"100 K": 0.292, "150 K": 0.374, "200 K": 0.434, "250 K": 0.48, "300 K": 0.514, "400 K": 0.561, "500 K": 0.588, "600 K": 0.606}, "notes_on_the_results": {"cautions": ["In this cell, some interpolated modes away from Γ are imaginary, and are left out."]}}, "dielectric_response": {"method": "Perturbation theory in r²SCAN+rVV10 by our DFT code, on a shifted 2×2×2 mesh, with the ions' part from the harmonic modes at Γ. One soft mode can dominate that part in a cell.", "known_error": "These weren't themselves checked against measurements. In 356 oxide cells both constants were a median 2% above those of a method in VASP, whose static constant erred by about 25% against measured oxides. That one was 1.6 to 1.8 times too high for five of nine films with much La or Zr, and only 0.4 to 0.6 of the four highest measured constants, those of Nb₂O₅, SrTa₂O₆, LaLuO₃ and a bismuth borate.", "electronic_dielectric_constant": 3.54, "static_dielectric_constant": 19.0, "mean_born_charges_e": {"Ba": 2.83, "Ge": 3.63, "O": -2.16, "Si": 3.45, "Ta": 5.51}}, "run_times": ["r²SCAN+rVV10 relaxation, perturbation theory with a field and Allen–Feldman sums in our DFT code (99 atoms): 711 s on 16 vCPUs (AMD EPYC)."]}